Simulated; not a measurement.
{"formula": "MgCd3Se4", "space_group": "P-43m", "property": "refractive index and optical absorption", "method": {"name": "r²SCAN+rVV10 by independent particles, moved to HSE06's gap, without excitons, local fields, phonons or spin–orbit coupling", "program": "dft", "known_error": "In our tests on 54 crystals with direct gaps over 1.2 eV, it missed the refractive index measured below the gap by 3% on average, while Abbe numbers were about a quarter too high, and absorption near the edge was often only half the measured."}, "notes": ["The onsets share the error of HSE06's gap. In our tests on 150 semiconductors to which it gave 1 to 4 eV, HSE06 missed the measured gap by 0.3 eV on average, and was up to about 1 eV too narrow in ionic ones.", "The remaining notes are on the crystal's structure and ground state.", "The gap in r²SCAN+rVV10 is typically 20 to 30% too narrow, by our tests."], "caution": "Some of these results are doubtful; see the notes after them.", "structure": {"cell": {"a": 6.057}, "sites": [["Mg", "1a", 0, 0, 0], ["Cd", "3c", 0, 0.5, 0.5], ["Se", "4e", 0.2446, 0.2446, 0.2446]], "relaxed_in": "r²SCAN+rVV10", "starting_structure": "a calculated one from the Open Quantum Materials Database"}, "values": {"refractive_index_at_long_wavelengths": 2.37, "electronic_permittivity": 5.6, "refractive_index_at_589_nm": 2.67, "abbe_number": null, "onset_of_direct_absorption_at_1_per_μm_eV": 2.06, "onset_above_band_gap_eV": 0.02, "onset_of_direct_absorption_at_10_per_μm_eV": 3.28, "direct_absorption_at_589_nm_per_μm": 2.0, "efficiency_of_an_ideal_solar_cell_0.5_μm_thick_by_direct_absorption_percent": 21.0}, "ground_state": {"method": "r²SCAN+rVV10", "program": "dft", "energy_above_hull_meV_per_atom": 8, "magnetic_order": "none"}, "notes_on_the_results": {"notes": ["Every transition is moved up by 0.48 eV, which makes the least direct gap 2.04 eV, as in HSE06. That is also its band gap.", "The transition across r²SCAN+rVV10's least direct gap, at Γ, is allowed: its Kane energy 2|p|²/m is 10 eV, as a mean over polarisations. That is summed over the 3 transitions within about 0.03 eV of the lowest.", "Up to 9 eV, the mean ε₂, smoothed, has peaks of 6.1 at 4.3 eV, 11 at 6.0 eV and 8.4 at 8.1 eV.", "Light of 589 nm lies above the direct gap, so the index there is the real part of a complex one, which we haven't tested and which can change fast with the wavelength. The index rises by 0.0803 from 656 to 486 nm, for an Abbe number of 20.8, which doesn't count, since the crystal absorbs at or near those wavelengths.", "Sunlight (AM1.5G) offers 13.8 mA/cm² above the band gap of 2.04 eV, of which a film 500 nm thick on a mirror, with no reflection at its front, absorbs 13.1. With only the radiative loss of a perfect absorber with that gap, a film's efficiency would be 21.0%.", "Spin–orbit coupling, which is left out, narrows the least direct gap by 0.14 eV, and may move the onsets by as much."]}, "run_times": {"this_property": ["HSE06 single point (8 atoms, 54 k-points): 18 s on 16 vCPUs (AMD EPYC).", "r²SCAN+rVV10 single point with independent-particle optics, 2 runs (8 atoms, 5×5×5 k-mesh): 13 s (1 k-point for the optics, 16 empty bands) and 85 s (41 empty bands) on 4 vCPUs (AMD EPYC).", "Together these used 11 vCPU-minutes."]}}